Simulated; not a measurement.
{"series": "C between two crystals of RuAl(110)", "what_changes": "its amount", "about": "These values are gathered from the members' own records, and the series may have further members that aren't given here. A pair of members is compared in the methods that have both. The methods disagree on it if two put it in opposite orders, each by more than any stated margin, and it's otherwise too close to tell if one is within that margin. Signs are counted likewise. A percentage is null where the mean size is within the margin. Agreement between methods doesn't show that they're right.", "quantities": [{"quantity": "the specific resistance at 300 K, in fΩ m²", "methods_and_checks": ["Landauer transmission at zero bias between perfect leads, by plane-wave DFT, with every method on one structure. The value is 1/G − (1/G₁ + 1/G₂)/2, where G₁ and G₂ are the ballistic conductances of the two leads alone. A join with foreign atoms is in the lowest form that was found with the conductors' faces free to rearrange, and not as a process would leave it. Leads of one conductor are aligned or twinned, so their clean join has no ordinary grain boundary and little or no resistance, whereas two conductors' has its own. Its values can differ twofold between nearly tied forms, or between repeats. This method missed its lab check. On sharp joins of 27 pairs of elemental metals, the main method differed from the resistances measured in cold, mostly sputtered multilayers by a factor of 1.8 on average, with 16 too high, and several off by over threefold. A magnet counted by a quarter of the sum of its two spins' resistances. Without the 4 pairs that mix most in those samples the mean factor was 1.6. Where two pairs' measurements differ by over 75%, it ordered them rightly 83% of the time. Through a layer of h-BN it was many orders of magnitude under the one measurement, whose transferred sheet may not have been in clean contact. We found no usable measurement for a conducting liner, a residue or a compound's join."], "members": [{"member": "about 3 C atoms per nm²", "note": "It has 3.2 per nm². From the bottom up, the repeat's layers of atoms around the C are 5 Al + 5 Ru / 5 Al + 5 Ru / 1 C / 5 Al + 5 Ru / 5 Al + 5 Ru / 1 C / 5 Al + 5 Ru / 5 Al + 5 Ru, with 2.1, 1.1, 1.1, 2.1, 1.1, 1.1 and 2.1 Å between their mean heights. The plane there that the fewest bonds between the leads' atoms cross has 97% as many as in the lower crystal, counting a bond as fading from 2.66 to 2.97 Å. Other forms, in r²SCAN: 0.557 (0.02 J/m² higher) and 0.631 (0.04 J/m² higher).", "r²SCAN": 0.478, "PBEsol": 0.442, "LAK": 0.513}, {"member": "about 7.5 C atoms per nm²", "note": "It has 7.9 per nm². From the bottom up, the repeat's layers of atoms around the C are 5 Al + 5 Ru / 5 Al + 5 Ru / 2 C / 4 Al + 4 Ru + 1 C / 2 C / 5 Al + 5 Ru / 5 Al + 5 Ru, with 2.1, 1.4, 0.7, 0.7, 1.5 and 2.1 Å between their mean heights. Those foreign atoms have 3 bonds to each other. The plane there that the fewest bonds between the leads' atoms cross has 82% as many as in the lower crystal, counting a bond as fading from 2.66 to 2.97 Å. Other forms, in r²SCAN: 1.59 (0.05 J/m² higher) and 1.59 (0.06 J/m² higher).", "r²SCAN": 1.71, "PBEsol": 1.63, "LAK": 1.78}, {"member": "about 12 C atoms per nm²", "note": "It has 12.7 per nm². From the bottom up, the repeat's layers of atoms around the C are 5 Al + 5 Ru / 5 Al + 5 Ru / 3 C / 3 Al + 3 Ru + 1 C / 4 C / 5 Al + 5 Ru / 5 Al + 5 Ru, with 2.1, 1.5, 0.7, 0.7, 1.5 and 2.1 Å between their mean heights. Those foreign atoms have 4 bonds to each other. The plane there that the fewest bonds between the leads' atoms cross has 57% as many as in the lower crystal, counting a bond as fading from 2.66 to 2.97 Å. Other forms, in r²SCAN: 2.28 (0.01 J/m² higher) and 2.72 (0.02 J/m² higher).", "r²SCAN": 2.74, "PBEsol": 2.61, "LAK": 2.85}], "agreement": {"margin": 0.02, "all methods": {"on_each_member's_sign": {"agree": 3, "disagree": 0}, "on_each_pair's_order": {"agree": 3, "disagree": 0}}, "PBEsol against r²SCAN": {"on_each_member's_sign": {"agree": 3, "disagree": 0}, "on_each_pair's_order": {"agree": 3, "disagree": 0}, "mean_difference": -0.082, "mean_absolute_difference_as_percent_of_the_mean_size": 5.0, "mean_absolute_difference_in_changes_between_members_as_percent_of_their_mean_size": 4.2}, "LAK against r²SCAN": {"on_each_member's_sign": {"agree": 3, "disagree": 0}, "on_each_pair's_order": {"agree": 3, "disagree": 0}, "mean_difference": 0.0717, "mean_absolute_difference_as_percent_of_the_mean_size": 4.4, "mean_absolute_difference_in_changes_between_members_as_percent_of_their_mean_size": 3.3}}}, {"quantity": "the least work of separation that was found, with the foreign atoms free to take either face, in J/m²", "methods_and_checks": ["Plane-wave DFT, at 0 K, with the other methods as single points. A join with foreign atoms is in the lowest form that was found with the conductors' faces free to rearrange, and not as a process would leave it. Leads of one conductor are aligned or twinned, so their clean join has no ordinary grain boundary and little or no resistance, whereas two conductors' has its own. Its values can differ twofold between nearly tied forms, or between repeats. The work of separation is the least that was found for a cut at the join, with the foreign atoms free to take any place on either face, so a fast crack may need more. The leads' atoms only relax after each such move, though that can rebuild a face. None comes from or goes to the bulk on parting, so the faces keep any vacancies of the join. Works of adhesion missed our lab check, on 12 similar pairs, nearly all with Cu. Clean cells at 0 K differed from the measurements, most of which were made hot, by 99% of their size on average (10 too high)."], "members": [{"member": "about 3 C atoms per nm²", "note": "It has 3.2 per nm². From the bottom up, the repeat's layers of atoms around the C are 5 Al + 5 Ru / 5 Al + 5 Ru / 1 C / 5 Al + 5 Ru / 5 Al + 5 Ru / 1 C / 5 Al + 5 Ru / 5 Al + 5 Ru, with 2.1, 1.1, 1.1, 2.1, 1.1, 1.1 and 2.1 Å between their mean heights. The plane there that the fewest bonds between the leads' atoms cross has 97% as many as in the lower crystal, counting a bond as fading from 2.66 to 2.97 Å.", "r²SCAN": 4.3, "PBEsol": 4.53, "RPBE": 3.58}, {"member": "about 7.5 C atoms per nm²", "note": "It has 7.9 per nm². From the bottom up, the repeat's layers of atoms around the C are 5 Al + 5 Ru / 5 Al + 5 Ru / 2 C / 4 Al + 4 Ru + 1 C / 2 C / 5 Al + 5 Ru / 5 Al + 5 Ru, with 2.1, 1.4, 0.7, 0.7, 1.5 and 2.1 Å between their mean heights. Those foreign atoms have 3 bonds to each other. The plane there that the fewest bonds between the leads' atoms cross has 82% as many as in the lower crystal, counting a bond as fading from 2.66 to 2.97 Å.", "r²SCAN": 4.15, "PBEsol": 4.43, "RPBE": 3.43}, {"member": "about 12 C atoms per nm²", "note": "It has 12.7 per nm². From the bottom up, the repeat's layers of atoms around the C are 5 Al + 5 Ru / 5 Al + 5 Ru / 3 C / 3 Al + 3 Ru + 1 C / 4 C / 5 Al + 5 Ru / 5 Al + 5 Ru, with 2.1, 1.5, 0.7, 0.7, 1.5 and 2.1 Å between their mean heights. Those foreign atoms have 4 bonds to each other. The plane there that the fewest bonds between the leads' atoms cross has 57% as many as in the lower crystal, counting a bond as fading from 2.66 to 2.97 Å. On parting, 2 Al of the leads moved by over 1 Å (up to 2.2), and the work includes whatever that rebuilding gains.", "r²SCAN": 3.38, "PBEsol": 3.71, "RPBE": 2.67}], "agreement": {"margin": 0.05, "all methods": {"on_each_member's_sign": {"agree": 3, "disagree": 0}, "on_each_pair's_order": {"agree": 3, "disagree": 0}}, "PBEsol against r²SCAN": {"on_each_member's_sign": {"agree": 3, "disagree": 0}, "on_each_pair's_order": {"agree": 3, "disagree": 0}, "mean_difference": 0.28, "mean_absolute_difference_as_percent_of_the_mean_size": 7.1, "mean_absolute_difference_in_changes_between_members_as_percent_of_their_mean_size": 10.9}, "RPBE against r²SCAN": {"on_each_member's_sign": {"agree": 3, "disagree": 0}, "on_each_pair's_order": {"agree": 3, "disagree": 0}, "mean_difference": -0.717, "mean_absolute_difference_as_percent_of_the_mean_size": 18.2, "mean_absolute_difference_in_changes_between_members_as_percent_of_their_mean_size": 1.1}}}]}